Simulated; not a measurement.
{"formula": "CaAg2Te2", "space_group": "P-3m1", "property": "lattice thermal conductivity", "of": {"temperature_K": 600}, "method": {"name": "the phonons' Boltzmann equation with three-phonon, four-phonon and isotope scattering, and wave-like tunnelling between branches, on forces from r²SCAN+rVV10", "program": "The DFT code, phono3py 4.13 and FourPhonon 1.3, with our own scripts for the force constants", "known_error": "In our tests near 300 K, some in PBEsol, crystals that were too anharmonic for this method or had imaginary modes came out at 0.3 to 4 times the measured value."}, "notes": ["The crystal is taken as perfectly ordered, and any mixing of its elements on one kind of site, as in a solid solution, would usually lower the conductivity, and greatly if their masses differ widely.", "Wavevectors q are in the reciprocal axes of the conventional cell.", "The values leave out spin–orbit coupling.", "The remaining notes are on the crystal's structure and ground state.", "r²SCAN+rVV10 puts Cu's and Ag's filled d levels too high, so such a compound's gap is typically 0.6 to 1.1 eV too narrow, and can close.", "With spin–orbit coupling a gap in r²SCAN+rVV10 is usually too narrow, so it needn't be nearer the real one than the gap without."], "caution": "Some of these results are doubtful; see the notes after them.", "values": {"conductivity_W_per_m_K": null}, "structure": {"cell": {"a": 4.551, "c": 7.538}, "sites": [["Ag", "2d", "1/3", "2/3", 0.392], ["Ca", "1a", 0, 0, 0], ["Te", "2d", "1/3", "2/3", 0.7676]], "relaxed_in": "r²SCAN+rVV10", "starting_structure": "a calculated one from the Alexandria database"}, "ground_state": {"method": "r²SCAN+rVV10", "program": "dft", "energy_above_hull_meV_per_atom": 23, "magnetic_order": "none"}, "notes_on_the_results": {"notes": ["The conductivity isn't settled, since in displacements as large as thermal motion's at 600 K the cubic forces are 40.8% of the harmonic ones, and we trust force constants of the lattice at rest only up to 30%. The fitted force constants give no imaginary phonon.", "Its phonons' widths are on average 45.2% of their frequencies, counting none as over 100%, where we trust this perturbation theory only up to 8%. Without four-phonon scattering, whose calculated rates are unsure once they are so high, the mean width would be 20.7%. The solution itself came to 0.27 W/(m K), as a mean over directions. That and the figures below may be far off, and count as no values. In our tests, crystals that were too anharmonic mostly came out at 0.4 to 0.9 times their measured conductivities, but CuI at 4 times. The force constants were fitted to the forces in 114 randomly displaced supercells, with Born charges found by perturbation theory with r²SCAN.", "By direction, the solution came to 0.28 W/(m K) in the plane of a and b, and 0.27 along c.", "The heat capacity is 1.52 MJ/(m³ K). In displacements as large as classical thermal motion's, the cubic forces are 41% of the harmonic ones. The strongest bonds set that figure, which says little of a loosely held atom. Over all the modes, most of which carry little heat, the phonons' widths are on average 45.2% of their frequencies, and would be 20.7% without four-phonon scattering. Four-phonon collisions make 51% of the scattering of those that carry the heat.", "Half of the heat is carried by phonons below 70 cm⁻¹, and nine tenths below 181, in a spectrum that reaches 211 and whose widest gap runs from 139 to 152. Half is carried by free paths of over 0.40 nm, in modes that hold 5.7% of the heat capacity. Half is carried by phonons that are faster than 1.3 km/s, and half by those that live longer than 0.36 ps. These medians follow whichever modes still carry the heat, so more scattering can raise them.", "By frequency, in steps of 20 cm⁻¹ from zero, the shares of the heat are 19, 22, 8, 1, 10, 14, 3, 1, 11 and 11%. By branch, counted from the lowest at each wavevector, the first 6 carry 12, 18, 16, 2, 2 and 0%, and the other 9 together 50%.", "These are the 8 modes with the largest shares of the heat on this mesh of 2,601 wavevectors, each with its number of equivalent wavevectors, its frequency, speed and lifetime, and their joint share: branch 3 at q = (1/17, 0, 0), ×6, 17 cm⁻¹, 3.3 km/s, 2.8 ps, 4.5%; branch 2 at q = (1/17, 0, 0), ×6, 8 cm⁻¹, 1.6 km/s, 6.8 ps, 2.6%; branch 3 at q = (0, 0, 1/9), ×2, 17 cm⁻¹, 3.4 km/s, 3.2 ps, 2.0%; branch 2 at q = (1/17, 0, 1/9), ×6, 12 cm⁻¹, 1.7 km/s, 4.4 ps, 1.7%; branch 3 at q = (0, 1/17, 1/9), ×6, 22 cm⁻¹, 3.0 km/s, 1.1 ps, 1.3%; branch 2 at q = (0, 1/17, 1/9), ×6, 12 cm⁻¹, 1.7 km/s, 3.6 ps, 1.3%; branch 3 at q = (1/17, 1/17, 0), ×6, 28 cm⁻¹, 2.8 km/s, 1.0 ps, 0.9%; branch 1 at q = (1/17, 0, 1/9), ×6, 10 cm⁻¹, 1.3 km/s, 3.1 ps, 0.7%. The modes nearest Γ also stand for the longer waves that the mesh misses, so their shares, and those of the lowest frequencies, depend on the mesh. The four-phonon rates are sampled at random, so the lifetime and share of a mode that is scattered mostly that way can be far off.", "It would be 53% higher without four-phonon scattering, the same with one isotope of each element, and the same by relaxation times, which treat every collision as resisting the flow. Tunnelling between modes gives 69% of it, or 0.19 W/(m K), which is left out of the shares of the heat above. Our own correction for the longest sound waves, which phono3py's mesh samples poorly, gives 2% of the conductivity. In grains of 100 nm, whose walls scatter every phonon, it is 0.27 W/(m K), or 100% as much. That includes 0.19 W/(m K) of tunnelling, which was calculated again with the walls' scattering added to the modes' widths. Of the heat in those grains, tunnelling aside, half is carried below 82 cm⁻¹ and nine tenths below 181, and the lowest three branches carry 44%. With tunnelling, the conductivity within such a grain is 0.28 W/(m K) along a, 0.28 along b and 0.27 along c. Tunnelling isn't calculated again for the mean values without four-phonon scattering and with one isotope of each element, but is held at 0.19 W/(m K).", "By the fitted force constants, the lowest optical mode at Γ is 47 cm⁻¹, moving the atoms mostly perpendicular to c, with 68% of its kinetic energy on Ag and 32% on Te; and the lowest mode of the waves that double the cell, at A, is 23 cm⁻¹, moving the atoms mostly perpendicular to c, with 51% of its kinetic energy on Te and 41% on Ag. Under 40 cm⁻¹ the fit can be off by tens of cm⁻¹, and can hide a weak instability. A mode can be low because its atoms are heavy, so these shares needn't show which atom is held most loosely.", "At 600 K its phonons are strongly damped. Heat then also shifts their frequencies, which is left out, and can change the value by a third or more.", "A separate calculation of its harmonic spectrum, by frozen waves, found no imaginary mode at its own wavevectors."]}, "run_times": {"this_property": ["Drawing of randomly displaced supercells: 1 s on 4 vCPUs (AMD EPYC).", "r²SCAN+rVV10 single point, 58 runs: from 4 s (30 atoms, 2×2×2 k-mesh) to 22 s (30 atoms, 3×3×3 k-mesh) on 16 vCPUs (AMD EPYC), summing to 9.7 min.", "r²SCAN+rVV10 single point, 60 runs: from 11 s (20 atoms, 2×2×2 k-mesh) to 25 s (25 atoms, 2×2×2 k-mesh) on 4 vCPUs (AMD EPYC), summing to 17 min.", "r²SCAN DFPT permittivity and Born charges with their ground state (5 atoms, 196 k-points, further k-points of its own for the field's response): 18 s on 16 vCPUs (AMD EPYC).", "phono3py and FourPhonon, phonon Boltzmann transport with three-phonon scattering and randomly sampled four-phonon processes, after a fit of force constants to given forces (5 atoms, 2,601 three-phonon q-points): 3.1 min on 16 vCPUs (AMD EPYC).", "Together these used 4.6 vCPU-hours."]}}